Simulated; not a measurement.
{"step": "CH3OH* + F* → CH3O* + HF*", "face": "Pt(111)", "about": "Part of a network of reactions for the thermal atomic layer deposition of Pt on itself. The slab was cut from the crystal at rev-vdW-DF2's lattice (a = 3.954 Å), and is 6.8 Å thick, with its lowest 50% of atoms held. In rev-vdW-DF2's tests of this slab with Cl, CO and an adatom, a finer k-mesh than the energies' moved an energy of adsorption by up to 0.02 eV (1.5%), a wider cell (where the site was the same) by 0.03 eV (1.7%), and more held layers by 0.04 eV (2.7%), where the percentages are of those energies' mean size.", "method": "Plane-wave PAW DFT in our DFT code. rev-vdW-DF2 made the structures and vibrations, from starts that learned potentials proposed, and r²SCAN+rVV10, optB88-vdW and RPBE are single points on those structures. optB88-vdW is close kin to rev-vdW-DF2, so their agreement shows little, and RPBE has no dispersion, so it binds large fragments too weakly. A star marks what is adsorbed. Each fragment is alone in its cell on a clean face, where a film that grows is crowded and rough. Energies are electronic, with no zero-point energy unless they say so. The slab is Pt76, with its lowest 38 atoms held, in a cell of 1.29 nm² by 25 Å, with a dipole correction. Its k-mesh is 2×2 shifted for structures and 3×3 shifted for energies, which are extrapolated from a Gaussian smearing of 0.2 eV. Each energy had a search for lower electronic states. rev-vdW-DF2's also tested for a magnet, and the other methods have spin only where it found one. Wavenumbers are with the slab held still, so by the reduced mass the stretch of a bond to one of its atoms is too low, by up to about half where that atom is much the lighter. Reactants and products are each at their lowest found, and apart, from runs that aren't among those timed here. Atoms count as bonded within 1.22 times the sum of their covalent radii plus 0.1 Å, and hollows of different stacking aren't told apart.", "search": "The learned potential PET-MAD began 18 scans and 40 guesses with the bonds half made, and refined the lowest, which it also tried at 24 other places. Another learned potential climbed from 32 copies of the lowest tops. DFT tried 2 of the lowest paths, and a lower one may exist. Moves between sites and conformers are taken to be faster than the step. One calculator jumped between all these structures, which is the likely cause of any warning on its trajectory's energy.", "known_errors": ["Against 15 barriers of small molecules on Ru, Rh, Ir and NiAl, derived from measurements (three are those of functionals that match molecular beams, one of them RPBE), the mean absolute error was 0.41 eV (46% of the mean size) in rev-vdW-DF2, 0.50 (55%) in r²SCAN+rVV10, 0.35 (39%) in optB88-vdW and 0.16 (18%) in RPBE. On average rev-vdW-DF2 put the 7 from the gas 0.56 eV (77%) too low, the 5 splittings on the surface 0.29 eV (31%) too low and the 3 recombinations 0.28 eV (22%) too high. In rev-vdW-DF2, 29 differences between them of over 0.2 eV (0.87 on average) were 58% off, and 86% had the right sign. So rev-vdW-DF2 missed our pass mark (0.2 eV and 25%, with differences under 50% off and 85% right in sign). RPBE met it. Trends between faces are barely tested. No measured case had a halogen, a precursor or a large ligand, or was on Mo or a silicide.", "A random 162 steps were searched again on PET-MAD alone, about three times as hard and from another seed. In rev-vdW-DF2 its top was over 0.1 eV lower (about 14% of a typical barrier) in 24, and that much higher in 11. Only 10 of the lower ones were converged saddles that lead to the products, and those were at most 0.5 eV lower.", "As a test of the program alone, VASP made r²SCAN+rVV10 single points on the same structures for 1099 steps of smaller fragments without spin. Its barriers differed from our DFT code's by a mean 0.004 eV (0.6% of their mean size), and by at most 0.03."], "outcome": "The top is a saddle that was converged on DFT's forces, with a negative curvature along its mode. DFT relaxations from its two sides gave the structures before and after it. Those could stop at 0.05 eV/Å, so either may be a shelf and no true minimum.", "top_above_the_reactants_eV": {"rev-vdW-DF2": 0.0, "r²SCAN+rVV10": 0.05, "optB88-vdW": 0.02, "RPBE": 0.04, "range": "0.05 eV, of values near zero (0.05 eV without RPBE)"}, "reaction_energy_eV": {"rev-vdW-DF2": 0.01, "r²SCAN+rVV10": -0.02, "optB88-vdW": 0.06, "RPBE": 0.11, "range": "0.13 eV, of values near zero (0.08 eV without RPBE)", "signs": "too near zero to tell"}, "rates": {"about": "By transition-state theory, at kT/h over the highest in free energy of the top and the two sides, with no tunnelling, diffusion or count of equivalent paths. Where two fragments meet, a constant is per site, and is to be multiplied by both coverages. The adsorbate's atoms vibrate harmonically on a rigid slab, with imaginary modes and those under 50 cm⁻¹ raised to that, which understates the entropy of what is loosely bound.", "°C": [200, 300, 400], "forward": "In every method its free energy only falls, so it's at the theory's ceiling of kT/h, about 1e13 per s.", "backward": {"rev-vdW-DF2_zero_point_change_to_the_top_eV": 0.0, "rev-vdW-DF2_prefactor_over_the_top_at_300_°C_per_s": "1.0e+12", "log10_rate_constant_per_s": {"rev-vdW-DF2": [11.2, 11.4, 11.5], "r²SCAN+rVV10": [11.0, 11.2, 11.3], "optB88-vdW": [11.8, 11.9, 11.9], "RPBE": [12.4, 12.3, 12.3], "range": [1.4, 1.1, 1.0], "range_without_RPBE": [0.8, 0.7, 0.6]}}}, "in_rev-vdW-DF2": {"apart": {"CH3OH*": "O to 1 Pt", "F*": "F to 1 Pt", "CH3O*": "O to 3 Pt", "HF*": "no bond to the slab"}, "along_the_path": {"before": {"eV_against_the_top_on_the_structures_mesh": -0.62, "parting_O5–H6_Å": 1.04, "forming_H6–F7_Å": 1.44, "bonded": "O to 1 Pt; F to 1 Pt"}, "top": {"eV_against_the_top_on_the_structures_mesh": 0.0, "parting_O5–H6_Å": 2.36, "forming_H6–F7_Å": 0.94, "bonded": "O to 2 Pt"}, "after": {"eV_against_the_top_on_the_structures_mesh": -0.11, "parting_O5–H6_Å": 3.75, "forming_H6–F7_Å": 0.95, "bonded": "O to 3 Pt"}}, "at_the_top": {"bonds_to_the_slab_Å": {"O5–Pt(s)": [2.14, 2.15]}, "own_bonds_Å": {"C1–H2": 1.1, "C1–H3": 1.1, "C1–H4": 1.1, "C1–O5": 1.44, "H6–F7": 0.94}, "bader_charge_e": -0.36, "bader_charges_e": {"C1": 0.45, "H2": 0.02, "H3": 0.06, "H4": 0.04, "O5": -0.89, "H6": 0.67, "F7": -0.71}, "work_function_eV": {"clean": 5.95, "with_it": 5.92}, "d_band_centre_of_the_bonded_atoms_when_clean_eV": -2.18, "largest_move_of_a_slab_atom_Å": 0.13, "wavenumbers_cm-1": "242i 25 53 94 98 118 177 238 252 310 362 929 1101 1112 1390 1402 1408 2872 2976 3018 3690", "structure_Å": "C1 0.00 0.00 2.76; H2 0.41 0.98 2.46; H3 -0.91 0.14 3.36; H4 0.75 -0.56 3.34; O5 -0.35 -0.79 1.61; H6 -2.19 -2.07 2.34; F7 -2.54 -2.05 3.22; Pt(s) -1.53 0.08 0.05; Pt(s) 1.11 -1.07 0.05"}}, "notes": ["In optB88-vdW, RPBE the top lies below the reactants or the products, so the barrier is only the rise to the higher of those."], "notes_on_the_results": {"doubts": ["The minimum just before the top, with the reactants side by side, lies 0.60 eV below them apart, so the barrier from there is that much higher."]}, "run_times": ["a search for a fragment's poses with the learned potential PET-MAD (82 atoms): 348 s on 16 vCPUs (Intel Xeon).", "a search for a step's saddles with the learned potential PET-MAD (83 atoms): 1,589 s on 16 vCPUs (Intel Xeon).", "rev-vdW-DF2 search for a saddle and its ends in our DFT code, with the learned potential PET-MAD choosing the steps, 2 runs (83 atoms): 481 to 1,707 s each on 16 vCPUs (Intel Xeon).", "rev-vdW-DF2 relaxation of a slab in our DFT code (76 atoms): 85 s on 16 vCPUs (Intel Xeon).", "rev-vdW-DF2 single point on a slab in our DFT code, with a search for lower electronic states, 3 runs (76 to 83 atoms): 26 to 971 s each on 16 vCPUs (AMD EPYC, Intel Xeon).", "r²SCAN+rVV10 single point on a slab in our DFT code, with a search for lower electronic states, 2 runs (76 to 83 atoms): 201 to 806 s each on 16 vCPUs (AMD EPYC, Intel Xeon).", "optB88-vdW single point on a slab in our DFT code, with a search for lower electronic states, 2 runs (76 to 83 atoms): 92 to 106 s each on 16 vCPUs (AMD EPYC).", "RPBE single point on a slab in our DFT code, with a search for lower electronic states, 2 runs (76 to 83 atoms): 88 to 125 s each on 16 vCPUs (Intel Xeon).", "searches for saddles and their ends with a learned potential, and not DFT (83 atoms): 42 s on one shared H100.", "rev-vdW-DF2 force constants of an adsorbate by finite differences in our DFT code, 2 runs (83 atoms): 338 to 1,178 s each on 16 vCPUs (AMD EPYC, Intel Xeon)."]}